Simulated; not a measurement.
{"step": "IrH(PF3)4* → Ir(PF3)4* + H*", "covered_by": "CO*, 9 in the cell, or 5.6 a nm²", "face": "Ir(111)", "about": "Part of a network of reactions for the thermal atomic layer deposition of Ir on itself. The slab was cut from the crystal at rev-vdW-DF2's lattice (a = 3.859 Å), and is 11.1 Å thick, with its lowest 67% of atoms held. In rev-vdW-DF2's tests of this slab with Cl, CO and an adatom, a finer k-mesh than the energies' moved an energy of adsorption by up to 0.02 eV (1.0%), a wider cell (where the site was the same) by 0.05 eV (2.3%), and more held layers by 0.06 eV (2.9%), where the percentages are of those energies' mean size.", "method": "Plane-wave PAW DFT in our DFT code. rev-vdW-DF2 made the structures and vibrations, from starts that learned potentials proposed, and r²SCAN+rVV10, optB88-vdW and RPBE are single points on those structures. optB88-vdW is close kin to rev-vdW-DF2, so their agreement shows little. RPBE has no dispersion, so it binds large fragments too weakly, to the slab and to each other. A star marks what is adsorbed. Energies are electronic, with no zero-point energy unless they say so. PET-MAD ran with D3 dispersion. The slab is Ir150, with its lowest 100 atoms held, in a cell of 1.61 nm² by 30 Å, with a dipole correction. Its k-mesh is 2×2 shifted for structures and 3×3 shifted for energies, which are extrapolated from a Gaussian smearing of 0.2 eV. Each energy had a search for lower electronic states. rev-vdW-DF2's also tested for a magnet, and the other methods have spin only where it found one. In a bond or a structure the slab's atoms are marked (s) and the layer's (l), and z is from the slab's highest atom under the layer alone. Atoms count as bonded within 1.22 times the sum of their covalent radii plus 0.1 Å, and hollows of different stacking aren't told apart. Wavenumbers are with the slab held still, so by the reduced mass the stretch of a bond to one of its atoms is too low, by up to about half where that atom is much the lighter. The layer is held still too, so the stretch of a heavy atom's bond to one of its light atoms can be several times too low. The layer's copies are spectators, and whatever the equation names is added to them. Every structure has that same count, which stay whole on the slab but are arranged anew, and its energy is taken against the layer alone, as its own search arranged it, which needn't be the lowest way. What is added can squeeze the spectators into the rest of a small cell, which can cost more than on a wide face at this coverage. Only a metal atom that is added, bare or in a complex, may bond to spectators, and not if one of its ligands is their like. Any other bond to one counts as another species, and so as another step. Whether such a layer would form, or last at a process's temperature, isn't tested here. Each reactant and product is at its lowest found, in a cell of its own with the whole layer. But IrH(PF3)4* was sought by landing the free molecule, so a lower form may lie behind a barrier. A path may pass through such a form, and the values still count from the given one.", "the_layer_alone_in_rev-vdW-DF2": {"copies_by_their_bonds": {"C to 1 Ir": 9}}, "search": "The learned potential PET-MAD began 18 scans and 40 guesses with the bonds half made, tried tops in 112 further arrangements of the spectators, and refined the lowest. DFT tried 3 of its lowest paths, and a lower one may exist. Moves between sites, of the spectators too, are taken to be faster than the step.", "known_errors": ["Against 15 barriers of small molecules on Ru, Rh, Ir and NiAl, derived from measurements (three are those of functionals that match molecular beams, one of them RPBE), the mean absolute error was 0.41 eV (46% of the mean size) in rev-vdW-DF2, 0.50 (55%) in r²SCAN+rVV10, 0.35 (39%) in optB88-vdW and 0.16 (18%) in RPBE. On average rev-vdW-DF2 put the 7 from the gas 0.56 eV (77%) too low, the 5 splittings on the surface 0.29 eV (31%) too low and the 3 recombinations 0.28 eV (22%) too high. In rev-vdW-DF2, 29 differences between them of over 0.2 eV (0.87 on average) were 58% off, and 86% had the right sign. So rev-vdW-DF2 missed our pass mark (0.2 eV and 25%, with differences under 50% off and 85% right in sign). RPBE met it. Trends between faces are barely tested. No measured case had a halogen, a precursor or a large ligand, or was on Mo or a silicide.", "In all 26 whole reactions that were checked against tabulated enthalpies (of metal halides, carbonyls and RuO₄), all four methods put the way from the gaseous precursor to the film too far uphill, by a mean 1.6 to 1.9 eV a molecule (47% to 57% of the mean size). Their spread doesn't show this error, and how it's shared among the steps is unknown.", "That check is of clean faces. Among spectators only two values were checked, water's binding among O on Ru and CO's barrier to burning among O on Rh (with 0.44 of a layer, against the measured 0.5), and the mean absolute error was 0.18 eV (20% of the mean size) in rev-vdW-DF2, 0.33 (37%) in r²SCAN+rVV10, 0.18 (21%) in optB88-vdW and 0.27 (30%) in RPBE. These are too few for a pass.", "A lower arrangement may exist. A fragment that is no step's reactant has seldom had such a start.", "Of 161 random states and tops on covered faces, a search twice as long from another seed found one lower by over 0.1 eV for 29 (18%), by 1.12 eV at most, and only a higher one for 25. It found one for 1 of the 2 that had none.", "In 14 random cases with no spin in the narrower cells, VASP's r²SCAN+rVV10 gave the saddles' heights over their two ends within 0.008 eV of this program's on average (1.0% of their mean size), and 0.04 eV at worst."], "outcome": "The top is a saddle that was converged on DFT's forces, with a negative curvature along its mode. DFT relaxations from its two sides gave the structures before and after it. Those could stop at 0.05 eV/Å, so either may be a shelf and no true minimum.", "top_above_the_reactants_eV": {"covered": {"rev-vdW-DF2": 1.19, "r²SCAN+rVV10": 0.8, "optB88-vdW": 1.21, "RPBE": 2.88, "range": "2.08 eV, 137% of their mean size (0.41 eV without RPBE)"}}, "top_above_the_free_molecule_eV": {"covered": {"rev-vdW-DF2": 0.65, "r²SCAN+rVV10": -0.01, "optB88-vdW": 0.35, "RPBE": 3.45, "range": "3.46 eV, 310% of their mean size (0.66 eV without RPBE)", "signs": "too near zero to tell"}}, "rates": {"about": "By transition-state theory, at kT/h over the highest in free energy of the top and the two sides, with no tunnelling, diffusion or count of equivalent paths. Where two fragments meet, a constant is per site, and is to be multiplied by both coverages. The adsorbate's atoms vibrate harmonically on a rigid slab, with imaginary modes and those under 50 cm⁻¹ raised to that, which understates the entropy of what is loosely bound. They leave out the layer's own vibrations and the entropy of its arrangements. The products apart have no energy here, so no rise to them is counted.", "°C": [200, 300, 400], "forward": {"rev-vdW-DF2_zero_point_change_to_the_top_eV": -0.1, "rev-vdW-DF2_prefactor_over_the_top_at_300_°C_per_s": "8.9e+11", "log10_rate_constant_per_s": {"rev-vdW-DF2": [0.3, 2.4, 3.9], "r²SCAN+rVV10": [4.4, 5.8, 6.8], "optB88-vdW": [0.1, 2.2, 3.7], "RPBE": [-17.8, -12.5, -8.8], "range": [22.2, 18.3, 15.6], "range_without_RPBE": [4.3, 3.6, 3.1]}}, "from_the_gas": {"about": "Of an ideal gas that is trapped at every collision, and then either leaves or takes this step, on 15 sites a nm². It assumes a free way to where the path begins, which may be a ready hole in the layer, so the real chance may be orders of magnitude lower.", "collisions_per_site_and_s_at_10_Pa": [3500.0, 3100.0, 2900.0], "log10_chance_per_collision_if_the_way_in_is_free": {"rev-vdW-DF2": [-13.0, -11.7, -10.8], "r²SCAN+rVV10": [-6.0, -5.9, -5.8], "optB88-vdW": [-9.8, -9.1, -8.5], "RPBE": [-42.9, -36.3, -31.7], "range": [36.9, 30.4, 25.9], "range_without_RPBE": [7.0, 5.8, 5.0]}}}, "in_rev-vdW-DF2": {"apart": {"IrH(PF3)4*": "it lies clear of the slab", "H*": "H to 1 Ir"}, "along_the_path": {"before": {"eV_against_the_top_on_the_structures_mesh": -0.7, "parting_Ir1–H18_Å": 1.65, "bonded": "it lies clear of the slab"}, "top": {"eV_against_the_top_on_the_structures_mesh": 0.0, "parting_Ir1–H18_Å": 2.4, "bonded": "H to 2 Ir"}, "after": {"eV_against_the_top_on_the_structures_mesh": -0.01, "parting_Ir1–H18_Å": 2.64, "bonded": "H to 2 Ir"}}, "at_the_top": {"bonds_to_the_slab_Å": {"H18–Ir(s)": [1.72, 1.94]}, "own_bonds_Å": {"Ir1–P3": 2.25, "F2–P3": 1.58, "P3–F4": 1.57, "P3–F5": 1.58, "Ir1–P7": 2.23, "F6–P7": 1.57, "P7–F8": 1.58, "P7–F9": 1.58, "Ir1–P11": 2.21, "F10–P11": 1.56, "P11–F12": 1.56, "P11–F13": 1.56, "Ir1–P15": 2.26, "F14–P15": 1.57, "P15–F16": 1.58, "P15–F17": 1.58}, "bader_charge_e": -0.06, "bader_charges_e": {"Ir1": -0.25, "F2": -0.81, "P3": 2.41, "F4": -0.81, "F5": -0.79, "F6": -0.81, "P7": 2.4, "F8": -0.79, "F9": -0.81, "F10": -0.78, "P11": 2.59, "F12": -0.78, "F13": -0.78, "F14": -0.8, "P15": 2.42, "F16": -0.79, "F17": -0.81}, "work_function_eV": {"the_layer_alone": 6.1, "with_it": 5.57}, "wavenumbers_cm-1": "106i 23 33 37 43 45 46 57 63 71 74 83 99 105 111 116 159 179 182 187 200 210 214 218 225 239 249 266 331 344 349 356 358 364 366 371 375 479 483 491 515 787 789 801 807 812 815 822 829 839 879 888 892 1419", "to_the_nearest_spectators_Å": ["F6–C(l) 2.77", "F17–O(l) 2.81", "F9–C(l) 2.82"], "structure_Å": "Ir1 0.00 0.00 3.32; F2 -1.52 2.96 2.75; P3 -1.69 1.50 3.30; F4 -3.12 1.18 2.72; F5 -2.17 1.91 4.75; F6 1.02 -3.10 2.74; P7 -0.18 -2.22 3.24; F8 -0.32 -2.89 4.67; F9 -1.33 -3.06 2.57; F10 0.10 1.26 6.31; P11 -0.12 -0.07 5.53; F12 0.89 -0.98 6.29; F13 -1.45 -0.55 6.18; F14 2.30 2.42 3.30; P15 2.08 0.87 3.47; F16 2.72 0.73 4.91; F17 3.34 0.39 2.65; H18 0.59 0.88 1.17; Ir(s) 1.24 2.08 -0.22; Ir(s) -0.11 -0.27 0.11; C(l) 2.59 -5.18 1.79; O(l) 3.75 -2.38 2.96; C(l) -4.02 -2.65 1.82"}}, "notes": ["On the clean face's lowest proposed path DFT found no saddle, as it only falls towards the products, so there is no top to compare.", "In RPBE the reactant lies above the free molecule at this structure, so barriers and rates from that state mean little there."], "doubts": ["Some of these results are doubtful; see the notes after them."], "notes_on_the_results": {"doubts": ["In rev-vdW-DF2 2 of 6 starts of IrH(PF3)4* didn't stay as they were. The lowest of those became Ir(PF3)4* + H*, 0.73 eV above the given state, which may be short-lived.", "In rev-vdW-DF2 2 of 4 starts of IrH(PF3)4* on the clean face didn't stay as they were. The lowest of those became Ir(PF3)3* + PF3* + H*, 3.30 eV below the given state, which may be short-lived."]}, "run_times": ["a search for a fragment's layers with the learned potential PET-MAD (212 atoms): 5,103 s on 16 vCPUs (AMD EPYC).", "anneals by molecular dynamics, and relaxations with a learned potential, and not DFT (168 atoms): 141 s on one shared H100.", "relaxations with a learned potential, and not DFT (168 atoms): 1 s on one shared H100.", "rev-vdW-DF2 relaxation of a slab in our DFT code, 4 runs (168 atoms): 200 to 463 s each on 16 vCPUs (AMD EPYC, Intel Xeon).", "a run of our DFT code that needed more memory, 3 runs (168 to 186 atoms): 475 to 948 s each on 16 vCPUs (Intel Xeon).", "rev-vdW-DF2 single point on a slab in our DFT code, with a search for lower electronic states, 3 runs (168 to 186 atoms): 651 to 1,028 s each on 32 vCPUs (AMD EPYC, Intel Xeon).", "a search for a fragment's poses with the learned potential PET-MAD (168 atoms): 2,019 s on 16 vCPUs (AMD EPYC).", "a search for a step's saddles with the learned potential PET-MAD, 2 runs (168 to 186 atoms): 5,180 to 5,838 s each on 16 vCPUs (AMD EPYC, Intel Xeon).", "a search for a fragment's poses among spectators with the learned potential PET-MAD (186 atoms): 1,557 s on 16 vCPUs (Intel Xeon).", "rev-vdW-DF2 search for a saddle and its ends in our DFT code, with the learned potential PET-MAD choosing the steps (186 atoms): 9,740 s on 16 vCPUs (Intel Xeon).", "r²SCAN+rVV10 single point on a slab in our DFT code, with a search for lower electronic states, 2 runs (168 to 186 atoms): 887 to 980 s each on 16 vCPUs (AMD EPYC, Intel Xeon).", "optB88-vdW single point on a slab in our DFT code, with a search for lower electronic states, 2 runs (168 to 186 atoms): 250 to 270 s each on 16 vCPUs (AMD EPYC).", "RPBE single point on a slab in our DFT code, with a search for lower electronic states, 2 runs (168 to 186 atoms): 129 to 236 s each on 16 vCPUs (AMD EPYC).", "rev-vdW-DF2 single point on a slab in our DFT code, with a search for lower electronic states (168 atoms): 275 s on 16 vCPUs (Intel Xeon).", "rev-vdW-DF2 force constants of an adsorbate by finite differences in our DFT code, 3 runs (186 atoms): 2,016 to 2,707 s each on 16 vCPUs (AMD EPYC, Intel Xeon)."]}